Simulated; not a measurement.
{"material": "amorphous As₂₃Si₁₅Te₆₂", "family": "selector and phase-change alloys", "design": {"base": "Te", "second": "Si", "second_percent": 15, "third": "As", "third_percent": 23, "fourth": null, "fourth_percent": 0}, "nominal_atomic_percent": {"As": 23.0, "Si": 15.0, "Te": 62.0}, "method": "One cell of this glass, which learned potentials quenched from the melt and DFT then relaxed. One cell's values scatter about the glass's. The melts were cooled under a load, which was chosen to bring six trial glasses near their measured densities. So fast a quench leaves more disorder than a real glass has, and the composition may really crystallise or unmix. VASP then calculated the cells in r²SCAN+rVV10 at one k-point, without spin. A cell counts as relaxed if no force is over 0.15 eV/Å. A learned potential proposes how the ions follow a strain or a field, and directions in which it slides are pinned. That can leave one cell's modulus a fifth too high. The moduli are Voigt's averages, an upper bound. Neighbours are counted within 0.4 Å of the sum of their covalent radii but not across four-membered rings, and their means are over the atoms. The mean bond length averages each kind of bond's median. The formation energy is from the elements' crystals and molecules, whose runs had their own cutoff and k-meshes, with no correction. The electrons' responses are plain r²SCAN's. The spectrum is of independent electrons on a finer mesh, with the empty bands raised by HSE06's shift. Tauc's line is fitted where α is 100,000 to 400,000 per cm. The index is at 1550 nm, from that spectrum alone. The index leaves out the defects' absorption, below the Tauc gap or under 0.25 eV in r²SCAN. A nearly gapless cell's index can be a fifth from the others'.", "check_against_measurements": {"summary": "Against measurements on chalcogenide films and glasses, this method's mean error, and its root-mean-square error in a change, were: density 3% low and 4% (32 cases, and 1 with no value); Young's modulus 14% low and 20% (32 cases); index 7% high and 11% (18 cases); dielectric constant κ 4% high and 24% (8 cases, and 2 with no value); Tauc gap 22% low and 29% (27 cases). Over amorphous materials of all sorts, they were 1% high and 2% for 50 bond lengths, and 1% high and 13% for 53 coordination numbers. Between like materials the Tauc gap did no better than predicting no change. There were too few cases to judge dielectric constant κ. No formation energy or thermal conductivity was compared.", "properties": {"density": {"bar": "met", "least_change_taken_as_resolved": "10%"}, "Young's modulus": {"bar": "missed, with an error in a change of 20%, against a bar of 13% and 44% for predicting no change", "least_change_taken_as_resolved": "22%"}, "refractive index": {"bar": "missed, with an error in a change of 11%, against a bar of 3.5% and 22% for predicting no change", "least_change_taken_as_resolved": "13%"}, "mean bond length": {"bar": "missed, with an error in a change of 2.7% among films, against a bar of 2% and 22% for predicting no change", "least_change_taken_as_resolved": "4%"}, "mean coordination number": {"bar": "missed, with an error in a change of 13% (15% among films), against a bar of 10% and 69% for predicting no change", "least_change_taken_as_resolved": "17%"}}, "failed": {"Tauc gap, between like materials": "an error in a change of 29%, against a bar of 9% and 24% for predicting no change"}}, "atoms_in_the_cell": {"As": 24, "Si": 15, "Te": 63}, "density_g_per_cm3": 4.871, "youngs_modulus_gpa": 16.85, "mean_coordination": 2.569, "mean_bond_length_angstrom": 2.6, "formation_energy_ev_per_atom": 0.07, "bulk_modulus_gpa": 12.546, "shear_modulus_gpa": 6.602, "failures": [], "structure_from_the_learned_potential": {"cubic_cell_side_angstrom": 15.061, "positions_angstrom": {"As": [[2.719, 6.937, 0.595], [1.099, 0.4, 7.138], [0.997, 14.536, 10.645], [3.378, 5.93, 9.935], [11.584, 14.235, 0.517], [6.768, 9.472, 14.371], [13.436, 8.224, 9.205], [13.254, 5.702, 3.917], [13.954, 6.653, 11.033], [10.102, 0.836, 12.797], [14.91, 1.068, 9.178], [12.483, 1.188, 12.237], [14.439, 13.768, 6.454], [9.095, 13.322, 9.888], [8.235, 9.293, 1.329], [0.717, 9.079, 9.287], [6.871, 4.112, 9.522], [10.743, 3.587, 14.615], [3.6, 2.145, 4.96], [6.556, 9.636, 3.167], [2.077, 12.659, 0.599], [1.437, 5.157, 1.793], [12.03, 2.881, 1.61], [3.869, 10.174, 7.95]], "Si": [[7.604, 1.652, 4.558], [3.788, 0.22, 13.011], [0.391, 6.532, 3.462], [0.721, 8.097, 11.499], [6.876, 3.414, 3.156], [5.212, 7.459, 9.823], [4.701, 3.994, 10.467], [12.777, 5.136, 1.627], [13.296, 12.536, 0.471], [2.594, 8.645, 2.232], [7.048, 10.617, 10.928], [13.275, 0.268, 14.293], [13.037, 9.588, 13.106], [8.216, 4.844, 6.163], [2.544, 1.117, 11.234]], "Te": [[8.271, 8.845, 4.958], [13.871, 6.349, 7.283], [12.474, 3.759, 12.633], [7.804, 3.161, 0.843], [8.12, 14.183, 7.607], [3.78, 10.628, 1.271], [9.015, 0.06, 3.216], [6.133, 1.164, 12.74], [3.911, 7.607, 4.167], [4.398, 3.38, 2.8], [9.358, 0.867, 10.282], [5.193, 3.744, 12.939], [10.359, 13.363, 13.412], [0.17, 8.941, 2.666], [5.932, 11.711, 7.204], [0.476, 9.638, 13.464], [8.696, 9.623, 12.577], [14.789, 11.475, 9.726], [2.115, 13.069, 8.793], [3.844, 1.954, 9.242], [2.402, 10.603, 5.797], [12.242, 10.594, 10.961], [0.331, 2.699, 5.863], [8.018, 10.205, 8.693], [3.97, 12.772, 5.135], [9.738, 11.321, 5.205], [14.318, 1.81, 0.899], [5.226, 6.508, 1.315], [2.385, 1.39, 14.764], [3.567, 14.574, 1.783], [13.462, 9.526, 5.527], [11.342, 10.248, 7.201], [13.269, 14.819, 4.299], [8.869, 11.817, 1.389], [10.573, 5.186, 9.418], [4.762, 9.528, 11.237], [12.913, 14.557, 8.459], [14.619, 5.783, 0.04], [7.429, 0.443, 0.883], [7.443, 6.483, 10.505], [12.008, 10.335, 0.226], [12.924, 4.061, 8.486], [12.195, 7.21, 12.867], [5.59, 0.508, 5.612], [9.24, 2.55, 6.27], [5.893, 4.582, 7.124], [6.924, 12.283, 3.389], [10.573, 5.994, 0.735], [5.099, 7.922, 7.35], [14.629, 13.314, 13.518], [1.728, 6.557, 5.627], [6.779, 13.127, 11.166], [11.921, 7.97, 3.838], [1.114, 2.753, 12.435], [3.925, 12.833, 13.391], [10.452, 14.149, 6.097], [6.542, 6.862, 13.972], [7.846, 5.662, 3.819], [12.705, 2.195, 5.462], [1.777, 0.741, 3.656], [9.785, 6.535, 7.133], [2.608, 6.636, 12.341], [14.828, 12.482, 2.443]]}}, "structure_relaxed_by_dft": {"cubic_cell_side_angstrom": 15.178, "positions_angstrom": {"As": [[2.735, 6.904, 0.77], [1.117, 0.334, 7.122], [1.027, 14.702, 10.731], [3.392, 5.957, 10.144], [11.8, 14.309, 0.558], [6.689, 9.736, 14.365], [13.654, 8.666, 9.428], [13.316, 5.564, 3.959], [14.091, 6.789, 11.015], [10.289, 0.752, 12.959], [14.873, 0.827, 9.103], [12.659, 1.125, 12.347], [14.787, 13.638, 6.343], [9.079, 13.358, 9.945], [8.305, 9.77, 1.064], [0.962, 9.069, 9.481], [6.91, 4.234, 9.602], [10.844, 3.607, 14.692], [3.612, 2.072, 5.001], [6.649, 9.855, 2.95], [2.157, 12.811, 0.518], [1.431, 5.184, 2.037], [12.118, 2.799, 1.539], [3.931, 10.297, 8.028]], "Si": [[7.64, 1.73, 4.581], [3.836, 0.26, 13.112], [0.244, 6.601, 3.585], [0.801, 8.079, 11.702], [6.92, 3.522, 3.198], [5.201, 7.506, 10.03], [4.773, 4.044, 10.615], [12.914, 5.055, 1.657], [13.484, 12.573, 0.459], [2.464, 8.784, 2.207], [6.924, 10.73, 10.908], [13.463, 0.221, 14.408], [13.198, 9.562, 13.267], [8.214, 4.952, 6.263], [2.579, 1.179, 11.34]], "Te": [[8.535, 9.005, 4.605], [13.892, 6.603, 7.231], [12.638, 3.725, 12.715], [7.864, 3.305, 0.874], [8.239, 14.516, 7.712], [3.715, 10.671, 1.113], [9.12, 0.192, 3.212], [6.186, 1.226, 12.878], [3.737, 8.104, 4.303], [4.418, 3.56, 2.995], [9.453, 0.767, 10.457], [5.292, 3.82, 13.083], [10.583, 13.385, 13.574], [0.001, 8.967, 2.621], [5.857, 11.875, 7.089], [0.511, 9.629, 13.668], [8.574, 9.672, 12.539], [0.361, 11.552, 10.018], [2.591, 13.144, 9.315], [3.87, 2.033, 9.352], [2.404, 10.258, 5.787], [12.528, 10.636, 11.093], [0.283, 2.528, 5.853], [7.869, 10.432, 8.636], [3.537, 12.568, 4.977], [9.38, 11.581, 5.493], [14.479, 1.817, 0.88], [5.256, 6.613, 1.525], [2.474, 1.427, 14.912], [3.708, 14.628, 1.747], [13.128, 9.754, 5.145], [11.336, 10.326, 7.165], [13.397, 14.707, 4.348], [8.669, 12.404, 1.12], [10.863, 5.169, 9.416], [4.635, 9.65, 11.297], [13.243, 14.038, 8.452], [14.834, 5.713, 0.151], [7.542, 0.552, 0.868], [7.469, 6.57, 10.663], [12.074, 10.437, 0.17], [13.126, 4.084, 8.247], [12.405, 7.167, 12.95], [5.629, 0.399, 5.385], [9.196, 2.655, 6.379], [5.867, 4.753, 7.222], [7.025, 12.449, 3.418], [10.783, 6.025, 0.713], [5.065, 7.974, 7.535], [14.795, 13.361, 13.608], [1.246, 6.658, 5.949], [6.785, 13.23, 11.264], [11.749, 7.721, 3.828], [1.19, 2.809, 12.584], [4.045, 12.991, 13.478], [10.561, 14.383, 6.21], [6.558, 7.09, 14.307], [8.05, 5.7, 3.882], [12.763, 1.886, 5.673], [1.872, 0.646, 3.598], [9.805, 6.609, 7.288], [2.67, 6.615, 12.578], [15.121, 12.491, 2.361]]}}, "run_times": ["melt and quench on a learned NEP in LAMMPS, and an anneal on PET-MAD-S 1.6, 6 runs (98 to 102 atoms): 1,177 to 1,520 s each on 4 vCPUs (AMD EPYC).", "r²SCAN+rVV10 relaxation in VASP, 6 runs (98 to 102 atoms): 935 to 1,745 s each on 16 vCPUs (AMD EPYC, Intel Xeon).", "r²SCAN response to a field in VASP, with no result, 3 runs: 55 to 183 s each on 16 vCPUs (AMD EPYC, Intel Xeon).", "r²SCAN+rVV10 elastic constants in VASP, 6 runs (98 to 102 atoms): 933 to 1,398 s each on 16 vCPUs (AMD EPYC, Intel Xeon).", "HSE06 levels in VASP, 4 runs (98 to 102 atoms): 146 to 270 s each on 16 vCPUs (AMD EPYC, Intel Xeon).", "r²SCAN optical spectrum in VASP, 4 runs (98 to 102 atoms): 623 to 1,239 s each on 16 vCPUs (AMD EPYC, Intel Xeon).", "r²SCAN response to a field in VASP (102 atoms): 2,519 s on 16 vCPUs (Intel Xeon).", "r²SCAN+rVV10 force constants in VASP (102 atoms): 960 s on 16 vCPUs (AMD EPYC)."]}